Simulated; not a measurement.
{"formula": "Tl2PuSnSe4", "space_group": "P2/m", "property": "magnetic ground state among collinear orders", "method": {"name": "r²SCAN+rVV10", "program": "dft", "known_error": "On compounds of Ce, Yb and the actinides in our tests, it told rightly whether a magnet has a net moment or is an antiferromagnet in 29 of 41, and gave moments to 30 of 43 that have no magnetic order."}, "notes": ["The moments are spins alone, and a site's is that within a sphere whose radius is about 0.4 of its atom's shortest bond.", "A label such as Se2 counts that element's sites, in the structure's order.", "The values with spin–orbit coupling rest on a further run, with no atom moved and the spins started along c. All the others leave it out. A small change in an actinide's spin doesn't show that the coupling matters little.", "A partly filled 5f shell has several states in r²SCAN, and a calculation can end in one that is up to 0.1 eV per atom above the lowest, with another gap and another ranking of the magnetic orders.", "The moments on plutonium are the spins alone, without the orbital moment, which opposes the spin and is usually as large or larger. The real moments on plutonium, and their order, may be quite different, or they may vanish. With five 5f electrons plutonium's real moment is about 1 μB at most, and with six it is zero, so a larger spin here doesn't mean a larger real moment.", "The fillings of the 5f orbitals in these states weren't compared, so some of the difference between them may not be a coupling of the spins.", "r²SCAN puts the filled 5f levels of plutonium too high and the empty ones too low, which can close a gap.", "r²SCAN+rVV10 can give a metal moments that are too large, or that the real one lacks, and can choose the wrong order."], "caution": "Some of these results are doubtful; see the notes after them.", "structure": {"cell": {"a": 7.412, "b": 4.183, "c": 7.856, "beta": 107.67}, "sites": [["Tl", "1a", 0, 0, 0], ["Tl", "1e", 0.5, 0.5, 0], ["Pu", "1f", 0, 0.5, 0.5], ["Sn", "1g", 0.5, 0, 0.5], ["Se", "2m", 0.2307, 0, 0.7073], ["Se", "2n", 0.2525, 0.5, 0.2892]], "relaxed_in": "r²SCAN+rVV10", "starting_structure": "a calculated one from the Alexandria database"}, "values": {"magnetic_order": "antiferromagnetic", "kind_of_order_is_decided_in_this_method": true, "net_moment_μB_per_formula_unit": 0.0, "site_moments_μB": {"Pu": [4.51, -4.51], "Se2": [0.08, -0.08]}, "with_spin_orbit": {"sizes_of_spin_moments_μB": {"Pu": 4.26}}, "without_it_on_the_same_k_points": {"sizes_of_spin_moments_μB": {"Pu": 4.51}}, "list_of_orders": [{"order": "spins opposed in all of the Pu–Pu pairs at 4.15 Å, all at 7.36 Å and all at 7.93 Å", "energy_meV_per_magnetic_atom": -47}, {"order": "the ground state's order (spins opposed in all of the Pu–Pu pairs at 4.15 Å, all at 7.36 Å and none at 7.93 Å)", "energy_meV_per_magnetic_atom": -46}, {"order": "spins opposed in all of the Pu–Pu pairs at 4.15 Å, half at 7.36 Å and none at 7.93 Å", "energy_meV_per_magnetic_atom": -42}, {"order": "spins opposed in none of the Pu–Pu pairs at 4.15 Å, all at 7.36 Å and none at 7.93 Å", "energy_meV_per_magnetic_atom": -41}, {"order": "parallel spins", "energy_meV_per_magnetic_atom": 0}]}, "ground_state": {"method": "r²SCAN+rVV10", "program": "dft", "energy_above_hull_meV_per_atom": 28}, "notes_on_the_results": {"notes": ["By their coarse meshes of k-points, the list's energies can be several meV off.", "Spins are opposed in all of the Pu–Pu pairs at 4.18 Å. The spins form alternating (110) layers, 3.6 Å apart.", "This is the lowest state found from ten collinear starts. The list's distances and energies, per Pu, are from rougher runs with fewer k-points, on the structure relaxed from parallel spins. With the two compared states relaxed and with the full k-points, this state lies 31 meV per Pu below parallel spins. The order that is lowest in the list has no final run to set against this one, so the pattern of the opposed spins is in doubt. The list leaves out further states, from −41 up."]}}